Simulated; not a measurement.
{"formula": "La4Ti3O8S4", "space_group": "C2", "property": "refractive index and optical absorption", "method": {"name": "r²SCAN by independent particles, moved to HSE06's gap, without excitons, local fields, phonons or spin–orbit coupling", "program": "dft", "known_error": "In our tests on 54 crystals with direct gaps over 1.2 eV, it missed the refractive index measured below the gap by 3% on average, while Abbe numbers were about a quarter too high, and absorption near the edge was often only half the measured."}, "notes": ["r²SCAN misplaces the f levels of La, so the transitions from or to them are unreliable.", "The onsets share the error of HSE06's gap. In our tests on 25 oxides of early transition metals to which it gave 2 to 4 eV, HSE06 missed the measured gap, mostly an edge of absorption, by 0.4 eV on average, and was usually too wide.", "The remaining notes are on the crystal's structure and ground state.", "The gap in r²SCAN is typically 20 to 30% too narrow, by our tests."], "structure": {"cell": {"a": 18.589, "b": 3.938, "c": 17.874, "beta": 110.3}, "sites": [["La", "4c", 0.0503, 0.0049, 0.1843], ["La", "4c", 0.1341, 0.991, 0.4388], ["La", "4c", 0.1876, 0, 0.6771], ["La", "4c", 0.2031, 0.4877, 0.0707], ["Ti", "2a", 0, 0.5832, 0], ["Ti", "2b", 0, 0.3107, 0.5], ["Ti", "4c", 0.0099, 0.5327, 0.6884], ["Ti", "4c", 0.1493, 0.4608, 0.8277], ["O", "4c", 0.0054, 0.988, 0.3106], ["O", "4c", 0.0407, 0.4856, 0.4244], ["O", "4c", 0.0433, 0.4871, 0.8064], ["O", "4c", 0.0651, 0.4962, 0.103], ["O", "4c", 0.075, 0.0282, 0.5507], ["O", "4c", 0.1141, 0.5008, 0.7036], ["O", "4c", 0.1644, 0.0006, 0.8212], ["O", "4c", 0.2154, 0.4905, 0.9343], ["S", "4c", 0.0798, 0.9839, 0.9714], ["S", "4c", 0.1312, 0.4943, 0.3101], ["S", "4c", 0.2123, 0.503, 0.5647], ["S", "4c", 0.2166, 0.9957, 0.1989]], "relaxed_in": "r²SCAN", "starting_structure": "a calculated one from the Materials Project"}, "values": {"refractive_index_at_long_wavelengths": 2.41, "electronic_permittivity": 5.82, "refractive_index_at_589_nm": 2.55, "refractive_index_at_589_nm_by_polarisation": {"at 7° from c": 2.46, "along b": 2.55, "nearly perpendicular to the bc plane": 2.62}, "birefringence_at_long_wavelengths": 0.122, "birefringence_at_589_nm": 0.163, "abbe_number": null, "onset_of_direct_absorption_at_1_per_μm_eV": 2.87, "onset_above_band_gap_eV": 0.57, "onset_of_direct_absorption_at_10_per_μm_eV": 3.61, "direct_absorption_at_589_nm_per_μm": 0, "efficiency_of_an_ideal_solar_cell_0.5_μm_thick_by_direct_absorption_percent": 7.6}, "ground_state": {"method": "r²SCAN", "program": "dft", "energy_above_hull_meV_per_atom": 0, "magnetic_order": "none"}, "notes_on_the_results": {"notes": ["Every transition is moved up by 0.72 eV, which makes the least direct gap 2.32 eV, as in HSE06. That is also its band gap, to within 0.02 eV.", "The transition across r²SCAN's least direct gap, at Γ, is weak: its Kane energy 2|p|²/m is 0.01 eV, as a mean over polarisations. The first transition at that point whose mean Kane energy is 1 eV or more lies 1.45 eV higher.", "Direct absorption that is under 1 per μm, but can still matter in a thick piece, begins at the least direct gap of 2.32 eV.", "Some polarisation reaches 1 per μm at 2.57 eV, and at 3.04 eV all of them do, a spread of 0.47 eV. The first polarisation lies at 10° from a and the last along b, 90° apart. In between, the strongest absorption falls back to 0.86 per μm, at 2.73 eV.", "Up to 9 eV, the mean ε₂, smoothed by 0.1 eV, has peaks of 7.1 at 5.5 eV and 7.2 at 8.0 eV.", "The mean index rises by 0.1334 from 656 to 486 nm, for an Abbe number of 11.6, which doesn't count, since the crystal absorbs at or near those wavelengths.", "Sunlight (AM1.5G) offers 8.9 mA/cm² above the band gap of 2.30 eV, of which a film 500 nm thick on a mirror, with no reflection at its front, absorbs 4.2. With only the radiative loss of a perfect absorber with that gap, a film's efficiency would be 7.6%."]}, "run_times": {"this_property": ["HSE06 single point with band energies (38 atoms, 24 k-points, bands at 3 k-points): 75 s on 32 vCPUs (AMD EPYC).", "r²SCAN single point with independent-particle optics (38 atoms, 40 k-points, 20-point k-mesh for the optics, 403 bands, k·p interpolation between the k-points): 1.8 min on 16 vCPUs (AMD EPYC).", "r²SCAN single point with independent-particle optics (38 atoms, 40 k-points, 1 k-point for the optics, 182 empty bands): 68 s on 16 vCPUs (AMD EPYC).", "Together these used 87 vCPU-minutes."]}}